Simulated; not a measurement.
{"material": "amorphous Si₀.₈In₀.₂O₁.₁₆N₀.₅ on GaN", "family": "amorphous insulators on GaN and silicon carbide", "design": {"channel": "GaN", "host": "Si", "guest": "In", "share": 0.2, "nitrogen": 0.3}, "what": "one cell of amorphous Si₀.₈In₀.₂O₁.₁₆N₀.₅", "formula": "In9N23O53Si37", "method": "Quenched from the melt with the learned potential PET-MAD, which also gave the vibrations, and relaxed with its cell in r²SCAN (our DFT code). The gap with vibrations is from one snapshot, so its difference from the gap at rest is noisy. A gap is at Γ. It passes over one filled level for every 20 anions, and up to as many empty ones that are spread over fewer than ten atoms. The optical permittivity is from r²SCAN in VASP.", "check_against_measurements": {"summary": "Barriers for holes were compared with 18 photoemission values from three groups, mostly of simple oxides on GaN. A change of insulator within one group's values was 0.63 eV off, against 1.03 eV for predicting no change, but among the metal oxides alone it was hardly better than predicting no change. Barriers for electrons failed the same check (1.6 eV off, no better than no change), and oxynitrides, the interface's own dipole and the other properties are unchecked.", "properties": {"barrier for holes": {"bar": "missed, with an error in a change of 0.63 eV, where 0.5 was allowed and predicting no change gives 1.03", "least_change_taken_as_resolved": "0.65 eV"}}, "failed": {"barrier for electrons": "an error in a change of 1.63 eV, against a bar of 0.50 and 1.60 for predicting no change"}}, "known_limit": "Against 12 measured cases on GaN and SiC, ten of this method's conduction edges were within about 0.8 eV, as often high as low. MgO's was about 3 eV too low, and that of an oxide of Al and Ti 1.5 eV too high. So a change in the barrier for electrons between insulators was no better than predicting none.", "caveats": ["By our own rule, a cell is partly crystallised if its cations' strongest Bragg peak is over half a perfect crystal's. Glassy ones have 0.15 to 0.4 of it, and some lie between.", "The hybrid's gaps of these glasses can miss those of real films by about 2 eV either way. Silica's is 9.9 eV against a measured 8.9 (Afanas'ev and Stesmans, 2000), and MgO's barriers on GaN are 2.3 eV for holes and 0.1 for electrons, against a measured 1.2 and 2.8 (Supardan and colleagues, 2019)."], "quench_ps": 13.8, "partly_crystallised": false, "density_g_cm3": 3.162, "optical_permittivity_zz": 2.857, "gap_ev": {"r2scan": 2.577, "hse06": 3.542, "dielectric_dependent_pbe0": 5.17, "dielectric_dependent_pbe0_with_vibrations": 5.05}, "cations": {"In": {"anions_around": 4.333, "median_bond_angstrom": 2.15}, "Si": {"anions_around": 4.0, "median_bond_angstrom": 1.648}}, "largest_force_left_ev_angstrom": 0.02, "structure_from_learned_potential": {"lattice_angstrom": [[11.987, 0.0, 0.0], [0.0, 11.987, 0.0], [0.0, 0.0, 11.987]], "sites_fractional": [["O", 0.5452, 0.095, 0.6158], ["O", 0.0692, 0.5309, 0.5185], ["N", 0.7111, 0.0413, 0.9558], ["O", 0.8026, 0.7909, 0.6532], ["Si", 0.6236, 0.2031, 0.6548], ["O", 0.7369, 0.6876, 0.299], ["O", 0.042, 0.5302, 0.1118], ["Si", 0.5902, 0.5828, 0.6027], ["In", 0.8804, 0.7949, 0.3486], ["Si", 0.3026, 0.8754, 0.6697], ["O", 0.0078, 0.7337, 0.7126], ["O", 0.2583, 0.9005, 0.5457], ["O", 0.5424, 0.3003, 0.7043], ["In", 0.5134, 0.0236, 0.4232], ["O", 0.3242, 0.1594, 0.0217], ["Si", 0.9307, 0.78, 0.6091], ["N", 0.2876, 0.2992, 0.3424], ["Si", 0.6935, 0.9973, 0.2707], ["N", 0.857, 0.245, 0.3603], ["Si", 0.7905, 0.1532, 0.4589], ["O", 0.231, 0.5296, 0.2173], ["N", 0.4351, 0.6655, 0.1589], ["O", 0.2494, 0.7423, 0.1563], ["Si", 0.7115, 0.0247, 0.8119], ["O", 0.1468, 0.1426, 0.2622], ["N", 0.9292, 0.7024, 0.4878], ["In", 0.7649, 0.6041, 0.9571], ["O", 0.9247, 0.127, 0.9831], ["O", 0.1663, 0.9706, 0.1234], ["N", 0.7125, 0.2378, 0.5492], ["Si", 0.4875, 0.4079, 0.7731], ["Si", 0.3526, 0.2259, 0.4513], ["O", 0.2209, 0.9479, 0.3361], ["O", 0.945, 0.2914, 0.8316], ["In", 0.0917, 0.8276, 0.0814], ["Si", 0.2271, 0.2488, 0.0082], ["O", 0.1207, 0.1986, 0.9436], ["N", 0.1003, 0.4457, 0.8783], ["Si", 0.392, 0.5604, 0.4382], ["O", 0.6708, 0.3946, 0.3069], ["Si", 0.4139, 0.1764, 0.1225], ["O", 0.1974, 0.304, 0.1284], ["N", 0.7003, 0.0631, 0.3937], ["O", 0.979, 0.903, 0.5863], ["Si", 0.3122, 0.6384, 0.2317], ["N", 0.8859, 0.4749, 0.3915], ["Si", 0.4713, 0.9887, 0.1659], ["O", 0.373, 0.7585, 0.6526], ["Si", 0.2922, 0.4011, 0.624], ["O", 0.2906, 0.3418, 0.9395], ["Si", 0.523, 0.9668, 0.6611], ["Si", 0.0129, 0.4636, 0.9987], ["O", 0.8928, 0.0925, 0.5243], ["O", 0.958, 0.9443, 0.3723], ["O", 0.8974, 0.9184, 0.0293], ["N", 0.362, 0.0717, 0.2122], ["Si", 0.2409, 0.6731, 0.9088], ["Si", 0.2226, 0.0315, 0.2284], ["O", 0.4779, 0.2638, 0.4009], ["O", 0.9462, 0.7751, 0.1734], ["O", 0.3977, 0.9617, 0.7184], ["N", 0.0673, 0.3709, 0.2881], ["O", 0.5974, 0.7163, 0.6558], ["O", 0.3167, 0.4963, 0.5295], ["Si", 0.9913, 0.2373, 0.9474], ["Si", 0.3698, 0.7665, 0.0828], ["O", 0.9805, 0.3357, 0.0419], ["N", 0.3419, 0.4273, 0.754], ["N", 0.3463, 0.0876, 0.4613], ["Si", 0.4824, 0.7598, 0.5726], ["O", 0.7023, 0.5373, 0.553], ["O", 0.3443, 0.7504, 0.9519], ["Si", 0.8524, 0.02, 0.9505], ["Si", 0.9866, 0.9996, 0.4908], ["Si", 0.0977, 0.5045, 0.2347], ["N", 0.5241, 0.0946, 0.0829], ["O", 0.1917, 0.8696, 0.7473], ["O", 0.4272, 0.8854, 0.0908], ["N", 0.1165, 0.7454, 0.9309], ["O", 0.0057, 0.3214, 0.5052], ["O", 0.7421, 0.7583, 0.0658], ["O", 0.6917, 0.146, 0.7578], ["In", 0.7737, 0.525, 0.2537], ["Si", 0.0472, 0.4186, 0.5885], ["O", 0.3234, 0.6539, 0.3658], ["Si", 0.4204, 0.3439, 0.3007], ["Si", 0.175, 0.2751, 0.2591], ["O", 0.1603, 0.3853, 0.6491], ["N", 0.562, 0.9432, 0.2636], ["O", 0.783, 0.8976, 0.2311], ["Si", 0.6944, 0.7887, 0.7327], ["O", 0.5392, 0.5124, 0.702], ["N", 0.6937, 0.2643, 0.0597], ["N", 0.4493, 0.3092, 0.1667], ["O", 0.112, 0.0546, 0.4952], ["N", 0.634, 0.9224, 0.7466], ["O", 0.846, 0.9868, 0.8175], ["O", 0.0457, 0.6023, 0.3149], ["N", 0.9047, 0.5081, 0.9135], ["Si", 0.9781, 0.583, 0.4341], ["In", 0.5741, 0.3934, 0.0608], ["In", 0.6089, 0.6907, 0.1769], ["Si", 0.2471, 0.4441, 0.8673], ["N", 0.5202, 0.8891, 0.5417], ["O", 0.2127, 0.6607, 0.7748], ["O", 0.7292, 0.0845, 0.1701], ["O", 0.7111, 0.7145, 0.84], ["N", 0.6783, 0.5381, 0.0994], ["N", 0.4945, 0.6332, 0.5062], ["O", 0.9538, 0.4491, 0.6821], ["Si", 0.9571, 0.3457, 0.3795], ["In", 0.7576, 0.2625, 0.219], ["O", 0.5255, 0.4159, 0.8989], ["O", 0.3347, 0.2845, 0.572], ["In", 0.7284, 0.3911, 0.4726], ["Si", 0.8365, 0.836, 0.1194], ["Si", 0.2336, 0.0021, 0.461], ["Si", 0.6577, 0.1277, 0.0551], ["Si", 0.9701, 0.4262, 0.8131], ["Si", 0.1174, 0.761, 0.7856], ["O", 0.4402, 0.4747, 0.3418], ["O", 0.2774, 0.5507, 0.9483]]}, "structure_after_r2scan": {"lattice_angstrom": [[11.678, -0.162, 0.262], [-0.162, 12.192, -0.308], [0.262, -0.308, 11.976]], "sites_fractional": [["O", 0.5522, 0.0892, 0.6244], ["O", 0.0587, 0.5396, 0.5294], ["N", 0.7197, 0.0386, 0.9536], ["O", 0.7978, 0.7849, 0.6549], ["Si", 0.6303, 0.1995, 0.6651], ["O", 0.7334, 0.6892, 0.3026], ["O", 0.0323, 0.5216, 0.1195], ["Si", 0.5869, 0.5834, 0.5975], ["In", 0.8763, 0.7964, 0.3483], ["Si", 0.2999, 0.8791, 0.665], ["O", 0.005, 0.7383, 0.7071], ["O", 0.2613, 0.9095, 0.5437], ["O", 0.5463, 0.2933, 0.7211], ["In", 0.5165, 0.0221, 0.4329], ["O", 0.3453, 0.1689, 0.9974], ["Si", 0.9296, 0.7842, 0.6074], ["N", 0.2902, 0.2965, 0.3448], ["Si", 0.6916, 0.003, 0.2675], ["N", 0.8559, 0.2479, 0.3599], ["Si", 0.7923, 0.157, 0.459], ["O", 0.2361, 0.5243, 0.2043], ["N", 0.4343, 0.6714, 0.1549], ["O", 0.2427, 0.7385, 0.1595], ["Si", 0.7209, 0.0223, 0.8102], ["O", 0.1344, 0.1422, 0.2814], ["N", 0.932, 0.7093, 0.4824], ["In", 0.7571, 0.5999, 0.9539], ["O", 0.9415, 0.1159, 0.9788], ["O", 0.1506, 0.9744, 0.1303], ["N", 0.7143, 0.2413, 0.5555], ["Si", 0.4903, 0.4088, 0.7751], ["Si", 0.3578, 0.2297, 0.4488], ["O", 0.2214, 0.9532, 0.3364], ["O", 0.9468, 0.2793, 0.8311], ["In", 0.0926, 0.8266, 0.0817], ["Si", 0.2389, 0.249, 0.0026], ["O", 0.1343, 0.2046, 0.9282], ["N", 0.096, 0.4411, 0.8827], ["Si", 0.391, 0.5602, 0.4344], ["O", 0.6706, 0.3934, 0.3084], ["Si", 0.4152, 0.1759, 0.1131], ["O", 0.2019, 0.2741, 0.1321], ["N", 0.7, 0.0661, 0.3942], ["O", 0.9703, 0.9094, 0.5885], ["Si", 0.3094, 0.6383, 0.2288], ["N", 0.8858, 0.4777, 0.3901], ["Si", 0.4649, 0.9948, 0.1667], ["O", 0.3638, 0.7616, 0.6394], ["Si", 0.2935, 0.4059, 0.6261], ["O", 0.2916, 0.3623, 0.9618], ["Si", 0.5294, 0.963, 0.6648], ["Si", 0.0032, 0.4544, 0.0044], ["O", 0.891, 0.0979, 0.5244], ["O", 0.958, 0.9435, 0.3747], ["O", 0.8984, 0.9125, 0.023], ["N", 0.3503, 0.0802, 0.2011], ["Si", 0.2368, 0.6765, 0.9019], ["Si", 0.2115, 0.0359, 0.2339], ["O", 0.4857, 0.2709, 0.3946], ["O", 0.9405, 0.775, 0.1693], ["O", 0.3983, 0.9598, 0.7208], ["N", 0.0719, 0.3704, 0.2866], ["O", 0.5873, 0.7138, 0.6613], ["O", 0.3195, 0.4985, 0.5328], ["Si", 0.9988, 0.2307, 0.9424], ["Si", 0.3675, 0.7666, 0.0829], ["O", 0.9803, 0.3261, 0.0434], ["N", 0.3404, 0.4218, 0.7598], ["N", 0.3515, 0.094, 0.4618], ["Si", 0.4848, 0.7591, 0.5687], ["O", 0.7053, 0.5417, 0.5473], ["O", 0.3414, 0.7539, 0.9516], ["Si", 0.8622, 0.0116, 0.9457], ["Si", 0.9833, 0.002, 0.4947], ["Si", 0.1004, 0.499, 0.2335], ["N", 0.5277, 0.0918, 0.0828], ["O", 0.1865, 0.8703, 0.7464], ["O", 0.4187, 0.8873, 0.096], ["N", 0.1097, 0.7459, 0.9272], ["O", 0.0026, 0.3305, 0.5027], ["O", 0.7359, 0.7572, 0.0645], ["O", 0.7023, 0.1407, 0.7595], ["In", 0.7726, 0.5264, 0.2586], ["Si", 0.0415, 0.4263, 0.5914], ["O", 0.3205, 0.6476, 0.3645], ["Si", 0.4261, 0.3435, 0.2973], ["Si", 0.1751, 0.2691, 0.2649], ["O", 0.1564, 0.3952, 0.6472], ["N", 0.5539, 0.9539, 0.2629], ["O", 0.7793, 0.901, 0.2292], ["Si", 0.6882, 0.7845, 0.7394], ["O", 0.5342, 0.5012, 0.6861], ["N", 0.7018, 0.2612, 0.0583], ["N", 0.453, 0.3071, 0.1614], ["O", 0.1119, 0.0575, 0.5039], ["N", 0.6351, 0.9195, 0.7509], ["O", 0.8568, 0.9802, 0.8106], ["O", 0.0582, 0.5993, 0.3197], ["N", 0.8931, 0.4911, 0.9234], ["Si", 0.9788, 0.5864, 0.4362], ["In", 0.5817, 0.3886, 0.0552], ["In", 0.6082, 0.6864, 0.18], ["Si", 0.2449, 0.4444, 0.8755], ["N", 0.5311, 0.8855, 0.5413], ["O", 0.2116, 0.6623, 0.7678], ["O", 0.7341, 0.0871, 0.1688], ["O", 0.7026, 0.7094, 0.8418], ["N", 0.6795, 0.5355, 0.1048], ["N", 0.4984, 0.6336, 0.4995], ["O", 0.9443, 0.442, 0.6916], ["Si", 0.956, 0.3512, 0.3791], ["In", 0.7627, 0.2647, 0.2175], ["O", 0.5377, 0.436, 0.8967], ["O", 0.34, 0.2917, 0.5711], ["In", 0.7205, 0.3877, 0.4741], ["Si", 0.8337, 0.836, 0.1164], ["Si", 0.2355, 0.0073, 0.4633], ["Si", 0.665, 0.1259, 0.0551], ["Si", 0.965, 0.4139, 0.8181], ["Si", 0.1144, 0.7601, 0.7828], ["O", 0.4425, 0.4748, 0.3361], ["O", 0.2714, 0.5607, 0.944]]}, "run_times": ["r²SCAN and HSE06 on the channel's crystal in our DFT code (4 atoms): 11 s on 16 vCPUs (Intel Xeon).", "melt, quench and vibrations of the glass with PET-MAD, 6 runs (122 atoms): 2,942 to 3,242 s each on 4 vCPUs (AMD EPYC).", "r²SCAN relaxation of the glass in our DFT code, 5 runs (122 atoms): 268 to 362 s each on 16 vCPUs (Intel Xeon).", "levels of the glass in our DFT code, once with HSE06 and twice with dielectric-dependent PBE0, 5 runs (122 atoms): 294 to 440 s each on 16 vCPUs (Intel Xeon).", "r²SCAN relaxation of the glass in our DFT code, with no result: 646 s on 16 vCPUs (Intel Xeon).", "melt and quench of the insulator on the channel with PET-MAD, 10 runs (308 atoms): 714 to 1,751 s each on 16 vCPUs (AMD EPYC, Intel Xeon).", "r²SCAN relaxation of the stack in our DFT code, 10 runs (398 atoms): 426 to 1,520 s each on 16 vCPUs (Intel Xeon)."]}